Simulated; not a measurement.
{"formula": "SnSe", "space_group": "Pnma", "property": "relaxed structure and ground state", "method": {"name": "r²SCAN0", "program": "dft", "in_general": "The crystal is relaxed with density functional theory in a plane-wave PAW code, using r²SCAN0, a hybrid of r²SCAN with a quarter of exact exchange, with spin. DFT starts from a learned potential's guess (PET-MAD or PET-OMat) where that lies near the starting structure, and from the starting structure too where the guess goes far. A few collinear magnetic orders are tried wherever a moment survives, and the relaxation keeps the starting symmetry unless such an order lowers it. All this is at 0 K, for perfectly ordered crystals, without zero-point energy, spin–orbit coupling, a Hubbard U or long-range dispersion forces. Here r²SCAN relaxes each crystal first and searches its magnetic orders. r²SCAN0 then relaxes it again on a coarser k-mesh, and its energy is corrected to the usual mesh by the change that r²SCAN shows between the two. In HSE06, where we tested it, that leaves an error of about 2 meV per atom in an insulator, and up to 20 in a metal. Where both functionals give a crystal no moments and a gap of over 0.15 eV, and r²SCAN shows that the coarser mesh displaces its structure, that is corrected in the same way."}, "values": {"volume_Å3_per_atom": 28.31, "density_g_per_cm3": 5.8, "formation_energy_eV_per_atom": -0.444, "band_gap_eV": 2.06, "least_direct_gap_eV": 2.45, "magnetic_order": "none"}, "structure": {"cell": {"a": 11.7, "b": 4.094, "c": 4.728}, "sites": [["Sn", "4c", 0.1219, 0.25, 0.1263], ["Se", "4c", 0.3506, 0.25, 0.0069]], "relaxed_in": "r²SCAN0", "starting_structure": "a calculated one from the Materials Project", "before_relaxation": {"space_group": "Pnma", "cell": {"a": 11.664, "b": 4.126, "c": 4.701}, "sites": [["Sn", "4c", 0.1188, 0.25, 0.1234], ["Se", "4c", 0.3514, 0.25, 0.0092]]}}, "notes_on_the_results": {"notes": ["Relaxed SnSe: space group Pnma, 8 atoms in the primitive cell, 28.31 Å³ per atom, 5.80 g/cm³", "Neighbours: Sn has 3 Se (1 at 2.73 and 2 at 2.74 Å) [SnSe₃ trigonal pyramid]. Se has 3 Sn (1 at 2.73 and 2 at 2.74 Å). The shortest Sn–Sn distance is 3.71 Å.", "The strongest bonds, judged by their lengths, form layers, and the shortest contact between those is Sn–Se at 3.62 Å.", "Formation energy: −0.444 eV per atom, from grey Sn (space group Fd-3m) and trigonal Se (space group P3_121).", "Magnetism: no moments.", "r²SCAN had relaxed the crystal to 28.29 Å³ per atom.", "Band gap (r²SCAN0): 2.06 eV, indirect, from a point near k = (0, 0, 0.33) to a point near k = (0, 0.33, 0). The least direct gap is 2.45 eV, at a point near k = (0, 0.32, 0). On this structure r²SCAN's gap is 1.09 eV, and its least direct gap is 1.45 eV. Here k is in the reciprocal axes of the conventional cell."]}, "run_times": {"this_calculation": ["r²SCAN single point, 3 runs (8 atoms): from 11 s (30 k-points) to 41 s (40 k-points, spin-polarised) on 4 vCPUs (Intel Xeon), summing to 82 s.", "r²SCAN relaxation (8 atoms, 40 k-points, 9 steps): 61 s on 4 vCPUs (Intel Xeon).", "r²SCAN relaxation (8 atoms, 168 k-points, 9 steps): 28 s on 16 vCPUs (Intel Xeon).", "r²SCAN0 relaxation (8 atoms, 30 k-points, 7 steps): 7.1 min on 16 vCPUs (Intel Xeon).", "r²SCAN single point with band energies, 3 runs (8 atoms, 40 k-points): from 15 s (bands at 85 k-points) to 37 s (bands at 20 k-points) on 4 vCPUs, summing to 68 s.", "r²SCAN0 single point with band energies (8 atoms, 72 k-points, bands at 4 k-points): 84 s on 16 vCPUs (Intel Xeon).", "Together these used 2.6 vCPU-hours."]}}